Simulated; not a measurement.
{"formula": "TiTaO4", "space_group": "Cmmm", "property": "band gap and magnetic moments under pressure", "method": {"name": "r²SCAN+U (U = 1.4 eV on Ti), from cells of slightly less and more volume with the shape and atoms relaxed, at 0 K", "program": "dft", "known_error": "In our tests of r²SCAN on nine mostly stiff crystals without moments, the gap's dE/d ln V was on average 1.0 eV from the measured one and its dE/dP 7 meV per GPa, though a soft crystal's error per GPa can be many times that, and those tests say nothing of a magnet's slopes."}, "notes": ["The slopes leave out spin–orbit coupling, which can change them.", "The remaining notes are on the crystal's structure and ground state.", "r²SCAN+U can choose the wrong magnetic order, or give one to a crystal that really has none.", "A U can give moments to a compound with one d electron that really has none, as it does the metal SrVO₃, and VO₂, whose ions really pair."], "caution": "Some of these results are doubtful; see the notes after them.", "values": {"gap_slope_with_pressure_meV_per_GPa": -29.9, "gap_slope_with_log_volume_eV": 6.06, "least_direct_gap_slope_with_log_volume_eV": 6.06, "log_moment_slope_with_log_volume": 0.44, "hydrostatic_bulk_modulus_GPa": 203}, "structure": {"cell": {"a": 6.553, "b": 6.788, "c": 3.091}, "sites": [["Ti", "2a", 0, 0, 0], ["Ta", "2c", 0.5, 0, 0.5], ["O", "4h", 0.1991, 0, 0.5], ["O", "4i", 0, 0.3118, 0]], "relaxed_in": "r²SCAN+U (U = 1.4 eV on Ti)", "starting_structure": "a calculated one from the Alexandria database"}, "ground_state": {"method": "r²SCAN+U", "program": "dft", "energy_above_hull_meV_per_atom": 45, "band_gap_eV": 0.24, "band_gap_with_spin_orbit_eV": 0.24, "magnetic_order": "antiferromagnetic"}, "notes_on_the_results": {"notes": ["With 1% less and more volume (steps of 0.01 in ln V), and the shape and atoms relaxed, in the same magnetic order, the pressure changes by +2.09 and −1.97 GPa, which is a bulk modulus of 203 GPa. Each 1% of volume changes a by 0.29%, b by 0.52% and c by 0.19%.", "The r²SCAN+U gap changes by −60 meV when squeezed and by +61 meV when stretched, so dE/d ln V is 6.06 eV and dE/dP is −29.9 meV per GPa.", "The gap stays direct, so the least direct gap has nearly the same slope.", "The integral of the spin density's size, which is 0.16 μB per atom, changes by −0.45% when squeezed and by +0.43% when stretched, so d ln m/d ln V is 0.44.", "A small strain leads to a lower energy, so the structure may be unstable, and these results are for it with its symmetry kept.", "The remaining notes are on the crystal's structure and ground state.", "The crystal lies 45 meV per atom above another structure of this formula, one from the Materials Project in space group I4_1md."]}, "run_times": {"this_property": ["r²SCAN+U relaxation in a fixed cell, 6 runs (12 atoms, 256 k-points, spin-polarised): from 11 s (1 step) to 16 s (4 steps) on 16 vCPUs (AMD EPYC), summing to 83 s.", "r²SCAN+U single point with band energies, 3 runs (12 atoms, 256 k-points, bands at 136 k-points, spin-polarised): 13 to 15 s each on 16 vCPUs (AMD EPYC), summing to 42 s.", "Together these used 33 vCPU-minutes."]}}